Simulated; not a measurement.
{"formula": "RaMnOsO6", "space_group": "C2", "property": "refractive index and optical absorption", "method": {"name": "r²SCAN+U by independent particles, moved to HSE06's gap, without excitons, local fields, phonons or spin–orbit coupling", "program": "dft", "known_error": "We have no test on magnets, and in our tests on 54 other crystals with direct gaps over 1.2 eV, it missed the refractive index measured below the gap by 3% on average."}, "notes": ["Spin–orbit coupling, which is left out, may change the gap and this spectrum.", "The onsets share the error of HSE06's gap. In our tests on 44 magnetic insulators of 3d metals, HSE06 missed the measured gap, mostly an edge of absorption, by 0.7 eV on average, and was usually too wide.", "The remaining notes are on the crystal's structure and ground state.", "Nearly all the compounds of Ra from which the hull is built are copies of like elements' compounds, so a missing competing phase is likelier than usual.", "The magnetic orders were compared without spin–orbit coupling, which is strong on Os, and can change which is lowest.", "r²SCAN+U can choose the wrong magnetic order, or give one to a crystal that really has none."], "caution": "Some of these results are doubtful; see the notes after them.", "values": {"refractive_index_at_long_wavelengths": 2.46, "electronic_permittivity": 6.1, "refractive_index_at_589_nm": 1.86, "refractive_index_at_589_nm_by_polarisation": {"along b": 1.51, "along a": 1.72, "along c": 2.35}, "birefringence_at_long_wavelengths": 0.454, "birefringence_at_589_nm": 0.84, "abbe_number": null, "onset_of_direct_absorption_at_1_per_μm_eV": 1.59, "onset_above_band_gap_eV": 0.01, "onset_of_direct_absorption_at_10_per_μm_eV": 1.6, "direct_absorption_at_589_nm_per_μm": 7.2, "efficiency_of_an_ideal_solar_cell_0.5_μm_thick_by_direct_absorption_percent": 29.1}, "structure": {"cell": {"a": 5.2, "b": 8.799, "c": 5.881, "beta": 91.26}, "sites": [["Ra", "2a", 0, 0, 0], ["Mn", "2b", 0, 0.6713, 0.5], ["Os", "2b", 0, 0.332, 0.5], ["O", "4c", 0.1108, 0.5048, 0.6788], ["O", "4c", 0.1949, 0.8077, 0.6817], ["O", "4c", 0.2036, 0.203, 0.6843]], "relaxed_in": "r²SCAN+U (U = 1.7 eV on Mn)", "starting_structure": "a guess, made by putting other elements into another crystal's structure, with its cell estimated from like compounds, by learned potentials and a fit to DFT's volumes"}, "ground_state": {"method": "r²SCAN+U", "program": "dft", "energy_above_hull_meV_per_atom": 0, "magnetic_order": "antiferromagnetic", "kind_of_order_is_decided_in_this_method": false}, "notes_on_the_results": {"notes": ["Every transition is moved up by 1.14 eV, which makes the least direct gap 1.59 eV, as in HSE06. That is also its band gap, to within 0.02 eV.", "The transition across r²SCAN+U's least direct gap is weak: its Kane energy 2|p|²/m is 0.12 eV, as a mean over polarisations. No transition at that point up to 3.0 eV higher has a mean Kane energy of 1 eV. But absorption is strong just above that gap, so the transition across the least direct gap doesn't describe the edge.", "Some polarisation reaches 1 per μm at 1.59 eV, and at 1.99 eV all of them do, a spread of 0.41 eV. The first polarisation lies along a and the last at 9° from c, 80° apart.", "Up to 9 eV, the mean ε₂, smoothed by 0.1 eV, has 5 peaks, of which the lowest in energy and the most prominent are 7.6 at 1.7 eV, 6.2 at 4.7 eV, 3.4 at 6.4 eV and 5.7 at 8.7 eV.", "Light of 589 nm lies above the direct gap, so the index there is the real part of a complex one, which we haven't tested and which can change fast with the wavelength. The mean index rises by 0.8030 from 656 to 486 nm, for an Abbe number of 1.1, which doesn't count, since the crystal absorbs at or near those wavelengths.", "The mean indices, the absorption, its onsets and the efficiency are from n and k averaged over the three principal polarisations, whose permittivities are the eigenvalues of the complex tensor. The electronic permittivity is the mean of those eigenvalues in the static limit, and so needn't be the mean index squared. At 589 nm the three polarisations have indices of 1.51, 1.72 and 2.35, and coefficients 4πk/λ of 14, 6.3 and 1.4 per μm. The onsets that are given for single polarisations are for linear ones, which needn't be these. Where the polarisations differ much, a real film or powder can be far from their mean, depending on its grains' size and orientation.", "Sunlight (AM1.5G) offers 26.3 mA/cm² above the band gap of 1.58 eV, of which a film 500 nm thick on a mirror, with no reflection at its front, absorbs 24.8. With only the radiative loss of a perfect absorber with that gap, a film's efficiency would be 29.1%. That is as uncertain as the absorption near the edge.", "The shift exceeds the gap that it corrects, so the strength of the absorption near the edge is uncertain. Where that absorption is strong, the index is uncertain too, even at long wavelengths. In a magnet one shift for all transitions is crude, and those within an ion's own shell, which colour many such crystals, are missing. If p, d or f levels of Os form a band edge, spin–orbit coupling mixes them, which can brighten a weak or forbidden transition, though not one that parity forbids, and can shrink the spread between polarisations.", "HSE06 can hold up moments and open a false gap in a compound of a 4d or 5d metal that is really a metal, as many ruthenates and molybdates are.", "The remaining notes are on the crystal's structure and ground state.", "The crystal's relaxation began in space group P1 with 9 atoms in the primitive cell, and ended within 0.03 Å of the higher symmetry of space group C2.", "The magnetic order is undecided, since the lowest states are too close to rank with confidence.", "The gap depends on the order: in r²SCAN+U and on the same k-points, another state, with a net moment of 1.0 μB per formula unit, has a gap that is 0.13 eV narrower.", "The crystal has moments on Os, which has no U, and in our tests on such compounds the gap in r²SCAN+U was typically a third of HSE06's."]}, "run_times": {"this_property": ["HSE06 single point with band energies (18 atoms, 32 k-points, bands at 8 k-points, spin-polarised): 65 s on 32 vCPUs (Intel Xeon).", "r²SCAN+U single point with independent-particle optics, 2 runs (18 atoms, 168 k-points, spin-polarised): 3.2 min (1 k-point for the optics, 52 empty bands) and 47 min (87 empty bands, k·p interpolation between the k-points) on 16 vCPUs (Intel Xeon).", "Together these used 14 vCPU-hours."]}}